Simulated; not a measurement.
{"title": "H₂O(g) → OH* + H*, at the two atoms of one dimer (bare Si and bare Si) on otherwise H-covered Si(001)-2×1", "sort": "dissociative adsorption", "process": "epitaxy on Si from the vapour, or its doping, pretreatment or contamination", "equation": "H₂O(g) → OH* + H*", "surface": "H-covered Si(001)-2×1: rows of dimers, eight to a cell. Each dangling bond bears H, except at the reacting site. The site is the two atoms of one dimer (Si and Si), which are bare. What it costs to uncover a site isn't counted. In the equation, * marks a group on the surface.", "molecules": ["water"], "series": [{"series": "dissociative adsorption, as the reaction changes (crystal: Si; face: (001)-2×1; cover of the other sites: H; at the two atoms of one dimer (bare Si and bare Si))", "what_changes": "the reaction", "here": "H₂O(g) → OH* + H*"}, {"series": "dissociative adsorption, as the cover of the other sites changes (reaction: H₂O(g) → OH* + H*; crystal: Si; face: (001)-2×1; at the two atoms of one dimer (bare Si and bare Si))", "what_changes": "the cover of the other sites", "here": "H"}, {"series": "dissociative adsorption, as the crystal changes (reaction: H₂O(g) → OH* + H*; face: (001)-2×1; cover of the other sites: H; site: the two atoms of one dimer)", "what_changes": "the crystal", "here": "Si, at the two atoms of one dimer (bare Si and bare Si)"}, {"series": "dissociative adsorption, as the face changes (reaction: H₂O(g) → OH* + H*; crystal: Si; cover of the other sites: H)", "what_changes": "the face", "here": "(001)-2×1, at the two atoms of one dimer (bare Si and bare Si)"}, {"series": "dissociative adsorption, as the site changes (reaction: H₂O(g) → OH* + H*; crystal: Si; face: (001)-2×1; cover of the other sites: H)", "what_changes": "the site", "here": "at the two atoms of one dimer (bare Si and bare Si)"}, {"series": "dissociative adsorption, as the site's atoms change (reaction: H₂O(g) → OH* + H*; crystal: Si; face: (001)-2×1; cover of the other sites: H; site: the two atoms of one dimer)", "what_changes": "the site's atoms", "here": "at the two atoms of one dimer (bare Si and bare Si)"}], "method": {"slab": "The slab has 7 atomic layers, and was built at the bulk's r²SCAN+rVV10 lattice constants. Its lowest two layers are held, as is the underside's ending of H. The top's reconstruction and cover were chosen, and weren't tested against others. For this record DFT relaxed all but the 64 held atoms of the slab's 158 (Si₁₁₂H₄₆), in a periodic cell of 15.37 by 15.37 Å at 90° (2.36 nm²) that is 25 Å high.", "dft": "Plane-wave PAW DFT in our DFT code, with a cutoff of 540 eV (around which the plane waves fade out), the single k-point (0.25, 0.25), Gaussian smearing of 0.02 eV and a dipole correction. Each gas is one molecule in a box, at the same cutoff. Structures were converged on r²SCAN+rVV10's own forces, to 0.03 eV/Å unless a doubt says otherwise, by our optimiser, in which a learned potential only chooses the next point. Each energy is then a single point with a search for lower electronic states, magnetic ones included. The values in HSE06-D3(BJ), rev-vdW-DF2 and RPBE are such single points on r²SCAN+rVV10's structures, and not those methods' own minima or saddles. RPBE has no dispersion term, so can put a state that dispersion binds, as it does a large adsorbed molecule, far too high.", "search": "Paths were searched with the potential PET-MAD (PET-MAD-S 1.6, learned from r²SCAN without spin), with D3(BJ) added. From 2 choices of reacting atoms it relaxed 107 poses with the bonds half made, tried to climb from 13 of them to saddles, and drove the bonds from 10 other starts, and found 21 paths, repeats included. One of the lowest paths was then tried in DFT. Each saddle has a negative curvature in DFT, and was followed down on both sides. A lower path, or another reaction altogether, may exist. Any barrier between the gas and the path's start wasn't searched for in DFT.", "clusters": "A value “on a cluster” is the slab's in HSE06-D3(BJ), plus the named method's less HSE06-D3(BJ)'s on H14OSi9, which is cut from each structure around the reacting atoms, with H on its 12 cut bonds. A gas is its own cluster. Those runs are our DFT code's, all-electron and scalar-relativistic, with the functionals in x2c-TZVPPall with added diffuse functions, and with no counterpoise correction. CCSD(T) is on restricted Hartree–Fock orbitals, with a frozen core and frozen natural orbitals, in x2c-TZVPPall, and MP2 adds the step to x2c-QZVPPall with diffuse functions, without extrapolating. Whatever the cluster leaves out, such as most of a molecule's binding by dispersion, stays the hybrid's. As a test of the cut, the change from r²SCAN+rVV10 to HSE06-D3(BJ) in the barrier differs by 0.00 eV between cluster and slab, or 0% of that value.", "zero_point_terms": "They are harmonic, from the vibrations of 9 atoms at and around the reacting bonds, with all the others held. Each is for r²SCAN+rVV10's own states, and needn't suit a method whose value is between others.", "warnings": "The optimiser's points go through the program's interface for dynamics, which can warn of a trajectory's energy whenever the search jumps to an unrelated structure. A real change of electronic state at a given structure shows against its single point, and is then listed as a doubt."}, "known_errors": ["This sort of step missed our check against measurements. Against 3 measured activation energies of hydrides' and HCl's sticking on Si(001) and Ge(001), with zero-point terms added and the lowest of our mechanisms for each, r²SCAN+rVV10 was off by 0.33 eV on average (98% of their mean size), and too low in each. On the same structures the error was 0.26 eV (77%) in HSE06-D3(BJ), 0.21 eV (62%) in rev-vdW-DF2, 0.19 eV (57%) in RPBE. An apparent activation energy of sticking is only a rough measure of the saddle's energy from the gas.", "In 94 random steps of this kind, a second search with two to four times the tries found a path more than 0.1 eV lower, or one with no barrier, in 6, where barriers averaged 1.0 eV. Six slower ones hadn't ended, and neither search can find a mechanism that wasn't among its routes.", "On our structures, mostly of non-metals, VASP's single points repeated 133 of r²SCAN+rVV10's barriers to 0.008 eV on average (1% of their mean size), and 159 reaction energies to 0.012 eV (1%). A finer k-mesh moved such values by under 0.01 eV on average (under 1%), and by 0.17 eV at most.", "Energies are electronic ones, extrapolated to no smearing, with no zero-point, thermal or entropy terms and no spin–orbit coupling. They hold for this slab and coverage, and the slab's size wasn't varied for this case."], "reacting_bonds": {"site_and_mechanism": "OH goes to a surface Si atom and H to the other", "bonds_to_form": ["O159–Si11", "H160–Si12"], "bonds_to_break": ["O159–H160"]}, "outcome": "One saddle was found on the path.", "values": [{"quantity": "barrier", "definition": "The energy of the saddle less that of the path's start.", "eV": {"r²SCAN+rVV10": 0.21, "CCSD(T) on a cluster": 0.36, "HSE06-D3(BJ)": 0.29, "rev-vdW-DF2": 0.22, "RPBE": 0.26, "ωB97M-V on a cluster": 0.38}, "agreement": "The slab's 3 methods with dispersion span 0.08 eV, or 38% of r²SCAN+rVV10's value.", "zero_point_term_to_add_eV": {"r²SCAN+rVV10": -0.15}}, {"quantity": "saddle's energy from the gas", "definition": "The energy of the saddle less that of the reactants apart. It's negative where the saddle lies below the gas's level.", "eV": {"r²SCAN+rVV10": -0.57, "CCSD(T) on a cluster": -0.31, "HSE06-D3(BJ)": -0.46, "rev-vdW-DF2": -0.45, "RPBE": -0.09, "ωB97M-V on a cluster": -0.44}, "agreement": "The slab's 3 methods with dispersion agree on the sign, and span 0.12 eV, or 21% of r²SCAN+rVV10's value. RPBE, without dispersion, has the same sign as r²SCAN+rVV10.", "zero_point_term_to_add_eV": {"r²SCAN+rVV10": -0.05}}, {"quantity": "reverse barrier", "definition": "The energy of the saddle less that of the path's end.", "eV": {"r²SCAN+rVV10": 2.24, "CCSD(T) on a cluster": 2.4, "HSE06-D3(BJ)": 2.19, "rev-vdW-DF2": 2.08, "RPBE": 2.13, "ωB97M-V on a cluster": 2.39}, "agreement": "The slab's 3 methods with dispersion span 0.16 eV, or 7% of r²SCAN+rVV10's value.", "zero_point_term_to_add_eV": {"r²SCAN+rVV10": -0.06}}, {"quantity": "adsorption energy", "definition": "The energy of the path's start less that of the reactants apart. It's negative where the gas binds. In that state Si11–O159 formed already, though none of the step's bonds has parted. Only places near the reacting sites were searched.", "eV": {"r²SCAN+rVV10": -0.78, "CCSD(T) on a cluster": -0.67, "HSE06-D3(BJ)": -0.75, "rev-vdW-DF2": -0.67, "RPBE": -0.35, "ωB97M-V on a cluster": -0.82}, "agreement": "The slab's 3 methods with dispersion agree on the sign, and span 0.11 eV, or 14% of r²SCAN+rVV10's value. RPBE, without dispersion, has the same sign as r²SCAN+rVV10.", "zero_point_term_to_add_eV": {"r²SCAN+rVV10": 0.1}}, {"quantity": "reaction energy", "definition": "The energy of the path's end less that of the reactants apart. It's negative where the step releases energy. The product is the minimum in which this path ends, and may not be the lowest.", "eV": {"r²SCAN+rVV10": -2.81, "CCSD(T) on a cluster": -2.71, "HSE06-D3(BJ)": -2.65, "rev-vdW-DF2": -2.54, "RPBE": -2.22, "ωB97M-V on a cluster": -2.83}, "agreement": "The slab's 3 methods with dispersion agree on the sign, and span 0.27 eV, or 10% of r²SCAN+rVV10's value. RPBE, without dispersion, has the same sign as r²SCAN+rVV10.", "zero_point_term_to_add_eV": {"r²SCAN+rVV10": 0.01}}], "rate_constants": {"about": "log₁₀ of rates in s⁻¹ over one saddle at one site, by harmonic transition-state theory. Each takes its method's energies, and r²SCAN+rVV10's quantum vibrations of the atoms that the zero-point terms cover, with those under 50 cm⁻¹ raised to that. The spread is that of the methods with dispersion. It isn't the whole error, since tunnelling, other paths, anharmonic motion and the other atoms' entropy are left out. None is given where a barrier is too low for the theory, or from a molecule that the method binds by under 3kT. They haven't been checked against measurements, and aren't rates of growth or etching.", "tables": [{"of": "From the gas over the saddle. It's for a free site and an ideal gas at 1 Torr, and holds while adsorbed molecules mostly desorb again. None is given where they would mostly fill the site.", "rates": [{"celsius": 400, "log10_per_second": {"r²SCAN+rVV10": null, "CCSD(T) on a cluster": 4.8, "HSE06-D3(BJ)": null, "rev-vdW-DF2": null, "RPBE": 3.2, "ωB97M-V on a cluster": null}}, {"celsius": 600, "log10_per_second": {"r²SCAN+rVV10": null, "CCSD(T) on a cluster": 4.2, "HSE06-D3(BJ)": null, "rev-vdW-DF2": null, "RPBE": 3.0, "ωB97M-V on a cluster": null}}, {"celsius": 800, "log10_per_second": {"r²SCAN+rVV10": null, "CCSD(T) on a cluster": 3.9, "HSE06-D3(BJ)": 4.7, "rev-vdW-DF2": 4.6, "RPBE": 2.9, "ωB97M-V on a cluster": 4.6}}, {"celsius": 1000, "log10_per_second": {"r²SCAN+rVV10": 4.8, "CCSD(T) on a cluster": 3.8, "HSE06-D3(BJ)": 4.4, "rev-vdW-DF2": 4.3, "RPBE": 2.9, "ωB97M-V on a cluster": 4.3}, "spread_in_decades": 1.0}]}, {"of": "From the path's start over the saddle. The molecule can desorb instead, so this doesn't rank gases by how readily they react.", "rates": [{"celsius": 400, "log10_per_second": {"r²SCAN+rVV10": 11.9, "CCSD(T) on a cluster": 10.8, "HSE06-D3(BJ)": 11.3, "rev-vdW-DF2": 11.8, "RPBE": 11.5, "ωB97M-V on a cluster": 10.6}, "spread_in_decades": 1.3}, {"celsius": 600, "log10_per_second": {"r²SCAN+rVV10": 12.0, "CCSD(T) on a cluster": 11.2, "HSE06-D3(BJ)": 11.6, "rev-vdW-DF2": 12.0, "RPBE": 11.7, "ωB97M-V on a cluster": 11.0}, "spread_in_decades": 1.0}, {"celsius": 800, "log10_per_second": {"r²SCAN+rVV10": 12.1, "CCSD(T) on a cluster": 11.4, "HSE06-D3(BJ)": 11.8, "rev-vdW-DF2": 12.1, "RPBE": null, "ωB97M-V on a cluster": 11.3}, "spread_in_decades": 0.8}, {"celsius": 1000, "log10_per_second": {"r²SCAN+rVV10": 12.2, "CCSD(T) on a cluster": 11.6, "HSE06-D3(BJ)": 11.9, "rev-vdW-DF2": 12.1, "RPBE": null, "ωB97M-V on a cluster": 11.5}, "spread_in_decades": 0.7}]}, {"of": "Backwards from the path's end over the saddle.", "rates": [{"celsius": 400, "log10_per_second": {"r²SCAN+rVV10": -3.6, "CCSD(T) on a cluster": -4.8, "HSE06-D3(BJ)": -3.3, "rev-vdW-DF2": -2.4, "RPBE": -2.8, "ωB97M-V on a cluster": -4.7}, "spread_in_decades": 2.4}, {"celsius": 600, "log10_per_second": {"r²SCAN+rVV10": 0.1, "CCSD(T) on a cluster": -0.8, "HSE06-D3(BJ)": 0.4, "rev-vdW-DF2": 1.1, "RPBE": 0.8, "ωB97M-V on a cluster": -0.7}, "spread_in_decades": 1.9}, {"celsius": 800, "log10_per_second": {"r²SCAN+rVV10": 2.5, "CCSD(T) on a cluster": 1.8, "HSE06-D3(BJ)": 2.8, "rev-vdW-DF2": 3.3, "RPBE": 3.0, "ωB97M-V on a cluster": 1.8}, "spread_in_decades": 1.5}, {"celsius": 1000, "log10_per_second": {"r²SCAN+rVV10": 4.1, "CCSD(T) on a cluster": 3.5, "HSE06-D3(BJ)": 4.3, "rev-vdW-DF2": 4.8, "RPBE": 4.6, "ωB97M-V on a cluster": 3.6}, "spread_in_decades": 1.3}]}]}, "notes": ["HSE06-D3(BJ)'s values, and those on a cluster that build on them, are less sure, since the program warned of the surface before the step (dispersion reference change)."], "states": {"about": "All of these are r²SCAN+rVV10's, unless a key names another method. An atom's number is its place in the cell, and a bonded neighbour is any atom within about 1.3 times the sum of the covalent radii, which at a saddle can be a mere contact. Energies count from the surface before the step, with any arriving gas far away. An imaginary wavenumber is from DFT's curvature along a direction that the optimiser's model gave, so its size is a lower limit. Stiff vibrations are the harmonic ones above 1300 cm⁻¹, of the atoms around the reacting bonds alone. Bader's charges are left out where their basins were doubtful, and on a slab with covalent bonds between like atoms, where their signs can mislead. Löwdin's are on another scale, and are too positive by the electrons that their orbitals miss, as their mean shows. A slab's gap and edges are those of the whole thin slab at its k-points, surface states and underside included, so they aren't the material's own. Those points omit Γ, so they can overstate even the slab's gap, and serve only to compare states. Where a molecule has no bound empty level, its LUMO is a state of its box. The dipole is the whole cell's, and is positive where its positive end is on top.", "in_order": [{"state": "the surface before the step", "is": "a minimum", "bonded_neighbours_Å": {"Si11": "Si12 2.30, Si23 2.38, Si27 2.38", "Si12": "Si11 2.30, Si28 2.33, Si24 2.33"}, "loewdin_charges_e": {"Si11": -0.14, "Si12": 0.22, "mean of all atoms": 0.04}, "gap_eV": {"r²SCAN+rVV10": 1.17, "HSE06-D3(BJ)": 1.56}, "band_edges_from_the_vacuum_eV": {"r²SCAN+rVV10": {"highest_filled": -5.15, "lowest_empty": -3.97}, "HSE06-D3(BJ)": {"highest_filled": -5.33, "lowest_empty": -3.77}}, "dipole_e_Å": 0.14}, {"state": "the arriving gas", "is": "a molecule of H₂O", "lengths_Å": {"O159–H160": 0.96}, "stiff_vibrations_per_cm": [1642, 3812, 3915], "bonded_neighbours_Å": {"O159": "H160 0.96, H161 0.96", "H160": "O159 0.96"}, "loewdin_charges_e": {"O159": -0.73, "H160": 0.43, "mean of all atoms": 0.04}, "homo_lumo_gap_eV": {"r²SCAN+rVV10": 7.22, "HSE06-D3(BJ)": 7.97}}, {"state": "the path's start", "is": "a minimum", "energy_eV": -0.78, "lengths_Å": {"O159–Si11": 1.98, "H160–Si12": 2.81, "O159–H160": 0.98}, "stiff_vibrations_per_cm": [1589, 3484, 3715], "bonded_neighbours_Å": {"Si11": "O159 1.98, Si27 2.34, Si23 2.34, Si12 2.37", "Si12": "Si11 2.37, Si28 2.38, Si24 2.38", "O159": "H161 0.97, H160 0.98, Si11 1.98", "H160": "O159 0.98"}, "loewdin_charges_e": {"Si11": 0.37, "Si12": -0.28, "O159": -0.58, "H160": 0.44, "mean of all atoms": 0.04}, "gap_eV": {"r²SCAN+rVV10": 1.64, "HSE06-D3(BJ)": 2.04}, "dipole_e_Å": 0.55}, {"state": "the saddle", "is": "a saddle", "energy_eV": -0.57, "lengths_Å": {"O159–Si11": 1.83, "H160–Si12": 1.93, "O159–H160": 1.21}, "angles_deg": {"H160–O159–Si11": 86, "O159–H160–Si12": 131}, "imaginary_wavenumber_per_cm": 1165, "stiff_vibrations_per_cm": [1392, 3716], "bonded_neighbours_Å": {"Si11": "O159 1.83, Si27 2.33, Si23 2.33, Si12 2.37", "Si12": "Si28 2.36, Si24 2.36, Si11 2.37", "O159": "H161 0.97, H160 1.21, Si11 1.83", "H160": "O159 1.21"}, "loewdin_charges_e": {"Si11": 0.46, "Si12": -0.22, "O159": -0.62, "H160": 0.26, "mean of all atoms": 0.04}, "gap_eV": {"r²SCAN+rVV10": 1.84, "HSE06-D3(BJ)": 2.27}, "dipole_e_Å": 0.4}, {"state": "the path's end", "is": "a minimum", "energy_eV": -2.81, "lengths_Å": {"O159–Si11": 1.66, "H160–Si12": 1.49, "O159–H160": 3.42}, "stiff_vibrations_per_cm": [2159, 3844], "bonded_neighbours_Å": {"Si11": "O159 1.66, Si27 2.37, Si23 2.37, Si12 2.41", "Si12": "H160 1.49, Si24 2.35, Si28 2.35, Si11 2.41", "O159": "H161 0.96, Si11 1.66", "H160": "Si12 1.49"}, "loewdin_charges_e": {"Si11": 0.63, "Si12": 0.13, "O159": -0.74, "H160": -0.04, "mean of all atoms": 0.04}, "gap_eV": {"r²SCAN+rVV10": 1.97, "HSE06-D3(BJ)": 2.42}, "dipole_e_Å": 0.19}]}, "structures": {"about": "Positions in Å of the reacting groups and the atoms that hold them, with the vacuum along +z. The slab is periodic in its plane, so two bonded atoms may be printed a cell apart. The minima and saddles are r²SCAN+rVV10's.", "the path's start": "Si11 8.65 7.68 14.73; Si12 10.95 7.69 15.24; Si23 7.80 5.74 13.72; Si24 11.42 5.84 13.81; Si27 7.80 9.64 13.76; Si28 11.41 9.54 13.81; O159 8.01 7.56 16.60; H160 8.85 7.53 17.09; H161 7.53 6.73 16.77", "the saddle": "Si11 8.56 7.68 14.77; Si12 10.91 7.69 15.11; Si23 7.79 5.73 13.75; Si24 11.43 5.80 13.79; Si27 7.78 9.65 13.77; Si28 11.43 9.58 13.80; O159 8.45 7.66 16.59; H160 9.65 7.62 16.58; H161 8.05 6.88 17.00", "the path's end": "Si11 8.41 7.69 15.01; Si12 10.82 7.69 14.99; Si23 7.79 5.77 13.77; Si24 11.43 5.77 13.77; Si27 7.79 9.60 13.77; Si28 11.43 9.61 13.77; O159 7.93 7.69 16.60; H160 11.35 7.69 16.39; H161 6.99 7.74 16.78"}, "run_times": ["relaxations with the learned potential PET-MAD and D3(BJ) (158 atoms): 36 s on 8 vCPUs (Intel Xeon).", "search for the step's paths with the learned potential PET-MAD and D3(BJ) (161 atoms): 1,587 s on 16 vCPUs (Intel Xeon).", "r²SCAN+rVV10 relaxation in our DFT code, with the learned potential PET-MAD choosing the steps, 4 runs (158 to 161 atoms): 88 to 185 s each on 16 vCPUs (AMD EPYC, Intel Xeon).", "r²SCAN+rVV10 single point in our DFT code, with a search for lower electronic states, 7 runs (158 to 161 atoms): 145 to 273 s each on 16 vCPUs (AMD EPYC, Intel Xeon).", "r²SCAN+rVV10 relaxation of a molecule in our DFT code, with the learned potential PET-MAD choosing the steps (3 atoms): 17 s on 8 vCPUs (AMD EPYC).", "r²SCAN+rVV10 single point of a molecule in our DFT code, with a search for lower electronic states (3 atoms): 13 s on 8 vCPUs (AMD EPYC).", "r²SCAN+rVV10 search for saddles and their ends in our DFT code, with the learned potential PET-MAD choosing the steps (161 atoms): 880 s on 16 vCPUs (Intel Xeon).", "rev-vdW-DF2 single point of a molecule in our DFT code, with a search for lower electronic states (3 atoms): 9 s on 8 vCPUs (AMD EPYC).", "RPBE single point of a molecule in our DFT code, with a search for lower electronic states (3 atoms): 5 s on 8 vCPUs (AMD EPYC).", "HSE06-D3(BJ) single point of a molecule in our DFT code, with a search for lower electronic states (3 atoms): 10 s on 8 vCPUs (AMD EPYC).", "rev-vdW-DF2 single point in our DFT code, with a search for lower electronic states (158 atoms): 71 s on 16 vCPUs (AMD EPYC).", "RPBE single point in our DFT code, with a search for lower electronic states (158 atoms): 88 s on 16 vCPUs (AMD EPYC).", "HSE06-D3(BJ) single point in our DFT code, with a search for lower electronic states (158 atoms): 24 s on one H200.", "rev-vdW-DF2 single points on 3 structures in our DFT code, with a search for lower electronic states (161 atoms): 357 s on 16 vCPUs (Intel Xeon).", "RPBE single points on 3 structures in our DFT code, with a search for lower electronic states (161 atoms): 255 s on 16 vCPUs (AMD EPYC).", "HSE06-D3(BJ) single points on 3 structures in our DFT code, with a search for lower electronic states (161 atoms): 86 s on one H200.", "r²SCAN+rVV10 force constants by finite differences in our DFT code, 4 runs (158 to 161 atoms): 749 to 1,446 s each on 16 vCPUs (AMD EPYC).", "r²SCAN+rVV10 force constants by finite differences in our DFT code (3 atoms): 33 s on 8 vCPUs (AMD EPYC).", "single points of a molecule or a capped cluster in HSE06-D3(BJ), ωB97M-V, r²SCAN+rVV10, in a triple-zeta basis, in our DFT code, 5 runs (3 to 24 atoms): 4 to 51 s each on 8 vCPUs (AMD EPYC).", "CCSD(T) of a molecule or a capped cluster in a triple-zeta basis, with MP2 in a quadruple-zeta one, in our DFT code, 4 runs (21 to 24 atoms): 101 to 187 s each on 32 vCPUs (AMD EPYC).", "CCSD(T) of a molecule or a capped cluster in a triple-zeta basis, with MP2 in a quadruple-zeta one, in our DFT code (3 atoms): 6 s on 8 vCPUs (AMD EPYC)."]}